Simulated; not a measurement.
{"formula": "K3Au5Pb", "space_group": "Imma", "property": "Bader charges", "method": {"name": "r²SCAN, with Bader's analysis of the density", "program": "our DFT code", "known_error": "In our tests on over 100 crystals, our DFT code's and VASP's mean charges of an element differed by 0.01 e in the median, and by about 0.3 e at most, in perchlorates, where our DFT code's match a calculation with all the electrons."}, "notes": ["Sites are numbered by element in the order of the structure's list, and are given only where an element's atoms differ by 0.05 e or more.", "A Bader charge is not an oxidation state: in a salt it's usually smaller, and in an alloy it also counts how the atoms share the space.", "Our own script averages the atoms' charges, and gives any maximum of the density on a bond between two like atoms of a non-metal or metalloid to those atoms.", "Electrons between the atoms, as in an electride, count as an atom's unless the density has a maximum there.", "The values leave out spin–orbit coupling."], "values": {"mean_charges_e": {"K": 0.77, "Au": -0.46, "Pb": -0.01}, "charges_of_unlike_sites_e": {"Au1": -0.4, "Au2": -0.34, "Au3": -0.61}, "mean_basin_volumes_Å3": {"K": 20.9, "Au": 28.3, "Pb": 34.4}}, "structure": {"cell": {"a": 5.699, "b": 19.676, "c": 8.508}, "sites": [["K", "4e", 0, 0.25, 0.375], ["K", "8h", 0, 0.0843, 0.621], ["Au", "4a", 0, 0, 0], ["Au", "8g", 0.25, 0.0661, 0.25], ["Au", "8h", 0, 0.1437, 0.0376], ["Pb", "4e", 0, 0.25, 0.8323]], "relaxed_in": "r²SCAN", "starting_structure": "a calculated one from the Materials Project"}, "ground_state": {"method": "r²SCAN", "program": "our DFT code", "energy_above_hull_meV_per_atom": 0, "magnetic_order": "none"}, "run_times": {"this_property": ["Our DFT code, r²SCAN single point with Bader charges (18 atoms, 200 k-points): 22 s on 16 vCPUs (AMD EPYC)."]}}